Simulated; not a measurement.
{"formula": "C9H11Cd2NO13", "space_group": "P-1", "property": "surface energy and band edges", "of": {"face": "(0 1 0)", "termination": "half a plane of H2O2, with H at 0.29 Å beneath it as cut"}, "method": {"name": "r²SCAN+rVV10 on a slab, with HSE06 for the band edges that are marked so", "program": "dft", "known_error": "In our tests on ten faces, ionisation energies were on average 0.4 eV off in HSE06 and 0.8 in r²SCAN, and up to 1.1 and 1.7 too low (MgO), and seven faces' affinities 0.3 and 0.4 eV off on average, and up to 0.9 and 1.2; the surface energy is untested."}, "notes": ["The band edges are the crystal's own, and leave out the face's states in the gap.", "The cut leaves half of one plane on each side, and a face that ends in a whole plane can have very different values.", "The cut breaks 4.5 Cd–O (2.44 to 2.45 Å) bonds per nm², besides 6.8 H···O (1.69 to 1.88 Å) hydrogen bonds, for the two new faces together.", "The slab is bare and stoichiometric. A learned potential (PET-OMat) chose its cut and starting positions, from which r²SCAN+rVV10 relaxed it, with its middle held. A reconstruction may have been missed.", "The remaining notes are on the crystal's structure and ground state.", "The gap in r²SCAN+rVV10 is typically 20 to 30% too narrow, by our tests."], "caution": "Some of these results are doubtful; see the notes after them.", "values": {"surface_energy_J_per_m2": 0.38, "ionisation_energy_eV": 7.37, "electron_affinity_eV": 4.09, "ionisation_energy_hse06_eV": 8.09, "electron_affinity_hse06_eV": 3.75, "gap_at_face_eV": 2.73, "filled_surface_states_above_valence_top_eV": 0.55, "tensile_surface_stress_averaged_over_directions_N_per_m": -0.1, "outer_atoms_move_out_from_slab_middle_A": {"O": -0.1, "H": 0.05}}, "structure": {"cell": {"a": 8.226, "b": 8.444, "c": 11.397, "alpha": 89.91, "beta": 69.97, "gamma": 67.08}, "sites": [["N", "2i", 0.238, 0.4476, 0.0107], ["H", "2i", 0.0182, 0.2031, 0.5582], ["H", "2i", 0.0043, 0.2875, 0.4311], ["H", "2i", 0.0321, 0.0349, 0.7181], ["H", "2i", 0.1643, 0.1334, 0.682], ["H", "2i", 0.2143, 0.8496, 0.8477], ["H", "2i", 0.2107, 0.3183, 0.5037], ["H", "2i", 0.2838, 0.9035, 0.5177], ["H", "2i", 0.3846, 0.8926, 0.3705], ["H", "2i", 0.4109, 0.2546, 0.5181], ["H", "2i", 0.4097, 0.1403, 0.3154], ["H", "2i", 0.4575, 0.0095, 0.8007], ["Cd", "2i", 0.2666, 0.1987, 0.1115], ["Cd", "2i", 0.353, 0.5576, 0.4034], ["C", "2i", 0.1838, 0.6125, 0.7129], ["C", "2i", 0.2075, 0.5976, 0.8376], ["C", "2i", 0.2124, 0.2937, 0.8444], ["C", "2i", 0.2156, 0.4539, 0.9005], ["C", "2i", 0.2221, 0.7353, 0.8931], ["C", "2i", 0.2455, 0.7268, 0.0083], ["C", "2i", 0.2565, 0.5773, 0.063], ["C", "2i", 0.2599, 0.8784, 0.0643], ["C", "2i", 0.3019, 0.5493, 0.1795], ["O", "2i", 0.0219, 0.6882, 0.4781], ["O", "2i", 0.0199, 0.6735, 0.7115], ["O", "2i", 0.113, 0.9961, 0.1429], ["O", "2i", 0.1239, 0.0556, 0.6446], ["O", "2i", 0.2023, 0.2952, 0.7372], ["O", "2i", 0.2268, 0.1694, 0.9075], ["O", "2i", 0.312, 0.4119, 0.225], ["O", "2i", 0.345, 0.2932, 0.4589], ["O", "2i", 0.333, 0.6661, 0.2249], ["O", "2i", 0.3338, 0.5765, 0.6156], ["O", "2i", 0.3792, 0.8229, 0.4395], ["O", "2i", 0.4107, 0.0524, 0.2588], ["O", "2i", 0.4148, 0.8925, 0.0201]], "relaxed_in": "r²SCAN+rVV10", "starting_structure": "a measured one from the Crystallography Open Database", "slab": {"atoms": 216, "thickness_A": 23.1, "surface_cell": {"a": 8.23, "b": 11.4, "gamma": 110.0}}}, "ground_state": {"method": "r²SCAN+rVV10", "program": "dft", "energy_above_hull_meV_per_atom": 102, "magnetic_order": "none"}, "notes_on_the_results": {"notes": ["Relaxing moves H atoms by up to 1.2 Å, so the values are of a face that has rearranged, and may no longer end as it was cut."]}, "run_times": {"this_property": ["The learned potential PET-OMat, first guess at the structure, which DFT may not use (72 atoms): 34 s on 4 vCPUs (AMD EPYC).", "The learned potential PET-OMat, screening and relaxations of candidate slabs, 5 runs: from 8 s (at most 128 atoms) to 19 min (at most 200 atoms, 8 faces) on 16 vCPUs, summing to 36 min.", "r²SCAN+rVV10 relaxation in a fixed cell, 8 runs (4 k-points, cell with vacuum): from 40 s (72 atoms, 10 steps) to 2.9 min (216 atoms, 10 steps) on 16 vCPUs (Intel Xeon), summing to 13 min.", "r²SCAN+rVV10 single point, 15 runs: from 10 s (72 atoms, 3×3×3 k-mesh) to 1.8 min (216 atoms, 6 k-points, cell with vacuum) on 16 vCPUs (Intel Xeon), summing to 9.9 min.", "r²SCAN+rVV10 single point with band energies, 5 runs: from 14 s (72 atoms, 12 k-points, bands at 1 k-point) to 3.9 min (216 atoms, 6 k-points, bands at 17 k-points, cell with vacuum) on 16 vCPUs (Intel Xeon), summing to 10 min.", "HSE06 single point with band energies (72 atoms, 12 k-points, bands at 5 k-points): 60 s on 32 vCPUs (Intel Xeon).", "HSE06 single point, 4 runs (4 k-points, cell with vacuum): from 50 s (72 atoms) to 3.9 min (144 atoms) on 16 vCPUs (Intel Xeon), summing to 9.9 min.", "Together these used 22 vCPU-hours.", "These runs were for 4 cuts of its faces together."]}}